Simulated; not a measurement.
{"formula": "C12H14ClN5O4", "space_group": "P-1", "property": "orbital make-up of the electronic states", "method": {"name": "r²SCAN+rVV10, with Löwdin's projections of the states", "program": "our DFT code", "known_error": "In our tests on 61 crystals, our DFT code and VASP agreed within 0.05 eV on a centre and 1 point on a share nine times in ten, but another choice of orbitals often changes a share by 10 to 60% of itself, and typically moves a centre by 0.1 eV, or by 0.3 for an early metal's d and 0.7 for a metal's p."}, "notes": ["Our DFT code projects the states on free atoms' orbitals, made orthogonal by Löwdin's method, and our own script averages over energy, so counts and shares are approximate.", "A shell's centre is the mean energy of the middle 80% of its filled states, over all its element's atoms, and its marks are the means around their 10% and 90% points. Its count includes its share of the bonds, so a formally empty shell has one too.", "What a shell has below the lowest energy that is counted, as in the 2s bands of N, O and F, is left out, so its count can be short.", "Energies are from the valence-band top, and states are counted down to −12 eV. A shell may have gaps between its marks, so its centre is a mean and needn't be a level. Weight in a distant band can pull a mark far out, and the centre too.", "The shares of the highest filled and the lowest empty state are means over any states that are degenerate with them. Those within 0.3 eV can differ, since a flatter band nearby can outweigh that state.", "The rest of the states lies in shells that aren't named, such as most elements' outer s, or in no orbital, as between the atoms.", "The remaining notes are on the crystal's structure and ground state.", "In a crystal of molecules, the gap in r²SCAN+rVV10 was typically 35 to 45% narrower than by G₀W₀ in our tests."], "values": {"filled_shells": {"C 2p": {"electrons_per_atom": 2.4, "centre_eV": -6.11, "lower_mark_eV": -9.6, "upper_mark_eV": -2.7}, "H 1s": {"electrons_per_atom": 0.6, "centre_eV": -6.13, "lower_mark_eV": -10.0, "upper_mark_eV": -3.4}, "O 2p": {"electrons_per_atom": 4.3, "centre_eV": -4.87, "lower_mark_eV": -8.5, "upper_mark_eV": -2.1}, "N 2p": {"electrons_per_atom": 3.6, "centre_eV": -4.66, "lower_mark_eV": -9.9, "upper_mark_eV": -1.0}, "Cl 3p": {"electrons_per_atom": 5.0, "centre_eV": -3.75, "lower_mark_eV": -7.2, "upper_mark_eV": -2.2}}, "shares_within_0.3_eV_of_the_valence_band_top_percent": {"N 2p": 59, "C 2p": 37, "Cl 3p": 2, "the rest": 1}, "shares_within_0.3_eV_of_the_conduction_band_bottom_percent": {"C 2p": 56, "N 2p": 29, "O 2p": 5, "Cl 3p": 3, "H 1s": 1, "the rest": 6}, "shares_of_the_highest_filled_state_percent": {"N 2p": 62, "C 2p": 36, "Cl 3p": 1, "the rest": 1}, "shares_of_the_lowest_empty_state_percent": {"C 2p": 57, "N 2p": 30, "O 2p": 4, "Cl 3p": 3, "H 1s": 1, "the rest": 7}}, "structure": {"cell": {"a": 5.128, "b": 10.78, "c": 12.704, "alpha": 73.11, "beta": 87.52, "gamma": 77.88}, "sites": [["C", "2i", -0.0121, 0.1479, 0.4143], ["C", "2i", 0.1298, 0.3885, 0.7408], ["C", "2i", 0.2195, 0.0273, 0.2996], ["C", "2i", 0.2371, 0.6398, 0.0297], ["C", "2i", 0.2363, 0.1497, 0.8607], ["C", "2i", 0.3407, 0.3729, 0.4872], ["C", "2i", 0.4044, 0.4729, 0.8027], ["C", "2i", 0.4307, 0.456, 0.1673], ["C", "2i", 0.4434, 0.3397, 0.8675], ["C", "2i", 0.4631, 0.7998, 0.3586], ["C", "2i", 0.4793, 0.9371, 0.284], ["C", "2i", 0.4846, 0.0562, 0.8377], ["H", "2i", -0.025, 0.3709, 0.6951], ["H", "2i", 0.0423, 0.7561, 0.6479], ["H", "2i", 0.0494, 0.7784, 0.8946], ["H", "2i", 0.0237, 0.158, 0.4947], ["H", "2i", 0.0496, 0.3748, 0.0685], ["H", "2i", 0.061, 0.1443, 0.8178], ["H", "2i", 0.1834, 0.8973, 0.5851], ["H", "2i", 0.1771, 0.3882, 0.4301], ["H", "2i", 0.198, 0.1234, 0.9488], ["H", "2i", 0.3057, 0.4474, 0.5315], ["H", "2i", 0.3392, 0.924, 0.1303], ["H", "2i", 0.3563, 0.0315, 0.6863], ["H", "2i", 0.4691, 0.9547, 0.8825], ["H", "2i", 0.471, 0.6261, 0.5559], ["O", "2i", 0.0262, 0.0598, 0.2386], ["O", "2i", 0.228, 0.0625, 0.3912], ["O", "2i", 0.2934, 0.7399, 0.3502], ["O", "2i", 0.3455, 0.2436, 0.5641], ["N", "2i", 0.0507, 0.689, 0.9492], ["N", "2i", 0.2072, 0.5009, 0.7239], ["N", "2i", 0.2564, 0.5093, 0.0859], ["N", "2i", 0.2648, 0.2872, 0.8257], ["N", "2i", 0.3832, 0.7209, 0.05], ["Cl", "2i", 0.4481, 0.2906, 0.2374]], "relaxed_in": "r²SCAN+rVV10", "starting_structure": "a measured one from the Crystallography Open Database"}, "ground_state": {"method": "r²SCAN+rVV10", "program": "our DFT code", "energy_above_hull_meV_per_atom": 235, "magnetic_order": "none"}, "notes_on_the_results": {"notes": ["The remaining notes are on the crystal's structure and ground state.", "Its volume ends 8% smaller than in the measured structure from which it began. The calculation leaves out thermal and zero-point expansion."]}, "run_times": {"this_property": ["Our DFT code, r²SCAN+rVV10 single point with density of states (72 atoms, 45 k-points, 330-point k-mesh for the density of states): 2.0 min on 16 vCPUs (AMD EPYC)."]}}